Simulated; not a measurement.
{"formula": "Mo2GeB", "space_group": "P6_3/mmc", "property": "Bader charges", "method": {"name": "r²SCAN, with Bader's analysis of the density", "program": "our DFT code", "known_error": "In our tests on over 100 crystals, our DFT code's and VASP's mean charges of an element differed by 0.01 e in the median, and by about 0.3 e at most, in perchlorates, where our DFT code's match a calculation with all the electrons."}, "notes": ["A Bader charge is not an oxidation state: in a salt it's usually smaller, and in an alloy it also counts how the atoms share the space.", "Our own script averages the atoms' charges, and gives any maximum of the density on a bond between two like atoms of a non-metal or metalloid to those atoms.", "Electrons between the atoms, as in an electride, count as an atom's unless the density has a maximum there."], "structure": {"cell": {"a": 3.223, "c": 12.037}, "sites": [["Mo", "4f", "1/3", "2/3", 0.5966], ["Ge", "2c", "1/3", "2/3", 0.25], ["B", "2a", 0, 0, 0]], "relaxed_in": "r²SCAN", "starting_structure": "a calculated one from the Open Quantum Materials Database"}, "values": {"mean_charges_e": {"Mo": 0.74, "Ge": -0.46, "B": -1.01}, "mean_basin_volumes_Å3": {"Mo": 13.8, "Ge": 16.9, "B": 9.6}}, "ground_state": {"method": "r²SCAN", "program": "our DFT code", "energy_above_hull_meV_per_atom": 98, "magnetic_order": "none"}, "run_times": {"this_property": ["Our DFT code, r²SCAN single point with Bader charges (8 atoms, 900 k-points): 20 s on 4 vCPUs (AMD EPYC)."]}}